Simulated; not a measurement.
{"formula": "CeZn2", "space_group": "Imma", "property": "magnetic ground state among collinear orders", "method": {"name": "r²SCAN", "program": "dft", "known_error": "On compounds of Ce, Yb and the actinides in our tests, it told rightly whether a magnet has a net moment or is an antiferromagnet in 29 of 41, and gave moments to 30 of 43 that have no magnetic order."}, "notes": ["The moments are spins alone, and a site's is that within a sphere whose radius is about 0.4 of its atom's shortest bond.", "r²SCAN leaves the 4f electron of trivalent Ce at the Fermi level, which can make an insulator a metal. A partly filled 4f shell has several states in r²SCAN, and a calculation can end in one that is up to 0.1 eV per atom above the lowest.", "r²SCAN can give a metal moments that are too large, or that the real one lacks, and can choose the wrong order.", "The moment on Ce is the spin alone, without the orbital moment, which opposes the spin and is usually larger."], "caution": "Some of these results are doubtful; see the notes after them.", "values": {"magnetic_order": "antiferromagnetic", "kind_of_order_is_decided_in_this_method": false, "net_moment_μB_per_formula_unit": 0.0, "site_moments_μB": {"Ce": [1.01, -1.01]}, "list_of_orders": [{"order": "the ground state's order (spins opposed in half of the Ce–Ce pairs at 3.77 Å, none at 3.85 Å and all at 7.43 Å)", "energy_meV_per_magnetic_atom": -1.8}, {"order": "parallel spins", "energy_meV_per_magnetic_atom": 0}, {"order": "spins opposed in half of the Ce–Ce pairs at 3.77 Å, half at 3.85 Å and all at 7.43 Å", "energy_meV_per_magnetic_atom": 0.6}, {"order": "spins opposed in half of the Ce–Ce pairs at 3.77 Å, all at 3.85 Å and all at 7.43 Å", "energy_meV_per_magnetic_atom": 3.0}, {"order": "spins opposed in all of the Ce–Ce pairs at 3.77 Å, half at 3.85 Å and all at 7.43 Å", "energy_meV_per_magnetic_atom": 6.6}]}, "structure": {"cell": {"a": 4.617, "b": 7.463, "c": 7.379}, "sites": [["Ce", "4e", 0, 0.25, 0.0453], ["Zn", "8h", 0, 0.0633, 0.6638]], "relaxed_in": "r²SCAN", "starting_structure": "a measured one from the Crystallography Open Database"}, "measured": ["The measured magnetic order is antiferromagnetic, in ferromagnetic sheets stacked antiferromagnetically, at 4.2 K, by neutron diffraction (Debray et al., The Journal of Chemical Physics, 1972).", "The measured ordered moment of its Ce atoms is 1.6 ± 0.2 μB, at 4.2 K, by neutron diffraction (Debray et al., The Journal of Chemical Physics, 1972). In Ce the orbital moment opposes the spin and is often the larger, so the measured moment can't be compared with a calculated spin, and any nearness of the two is chance.", "A real order can be non-collinear, or repeat over a longer distance than any of the few arrangements that are calculated.", "An ordered moment that is measured by neutrons includes the orbital part, and in an antiferromagnet is lowered by zero-point fluctuations of the spins, while a calculated one is the spin within a sphere."], "ground_state": {"method": "r²SCAN", "program": "dft", "energy_above_hull_meV_per_atom": 0}, "notes_on_the_results": {"notes": ["By their coarse meshes of k-points, the list's energies can be several meV off.", "The magnetic order is undecided, since the lowest states are too close to rank with confidence. One of them has a net moment of 1.3 μB per formula unit, and the values are for another. Spins are opposed in 1/4 of the Ce–Ce pairs at 3.80 Å and in none at 4.62 Å. The spins form (011) layers 2.1 to 3.1 Å apart, two up and two down.", "This is the lowest state found from 12 collinear starts. The list's distances and energies, per Ce, are from rougher runs with fewer k-points, on the structure relaxed from parallel spins. With the two compared states relaxed and with the full k-points, this state lies 4.0 meV per Ce below parallel spins. The list leaves out further states, from +5.2 up.", "In its magnetic order, a distortion strains the crystal by up to 0.3%, which is averaged out in the structure that is given."]}}